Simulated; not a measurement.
{"formula": "Tl2NiTiO6", "space_group": "C2/m", "property": "magnetic ordering temperature, exchange couplings and magnons", "method": {"name": "r²SCAN+U (U = 2.4 eV on Ni and 1.4 eV on Ti) fit to collinear orders' energies, with a classical Monte Carlo", "program": "The DFT code and UppASD 6.0.2", "known_error": "On oxides and fluorides with a U it was mostly too low, and came within a quarter of the measured ordering temperature for 7 of 9 in our first test but only 1 of 11 in a second, where it gave 0.1 to 2 times the measured one, and it was far too high for a ferromagnetic iodide."}, "notes": ["The couplings are from the energies of collinear orders, with the relaxed crystal held. 28 runs were made, in cells of up to 40 atoms. The k-meshes have 42 to 96 points.", "The magnons are from linear spin-wave theory without anisotropy.", "The Curie–Weiss temperature is much rougher than an ordering temperature, and can have the wrong sign where couplings compete.", "A coupling's neighbours are the number of such pairs that an atom of its first site has, on average.", "With the same couplings, quantum spins S would have mean-field and Curie–Weiss temperatures (S + 1)/S times as large as these classical ones.", "With a U the couplings and magnons may still be too strong. Classical spins order too low, which can hide that in the temperature.", "The values leave out spin–orbit coupling.", "The remaining notes are on the crystal's structure and ground state.", "In our tests on oxides of divalent Mn or Ni, the gap in r²SCAN with a U was mostly too narrow, by up to 1.8 eV.", "r²SCAN+U can choose the wrong magnetic order, or give one to a crystal that really has none."], "caution": "Some of these results are doubtful; see the notes after them.", "structure": {"cell": {"a": 9.496, "b": 5.526, "c": 5.32, "beta": 124.05}, "sites": [["Tl", "4i", 0.2474, 0, 0.7214], ["Ni", "2a", 0, 0, 0], ["Ti", "2d", 0, 0.5, 0.5], ["O", "4i", 0.2616, 0, 0.13], ["O", "8j", 0.0696, 0.2528, 0.326]], "relaxed_in": "r²SCAN+U (U = 2.4 eV on Ni and 1.4 eV on Ti)", "starting_structure": "a calculated one from the Alexandria database"}, "values": {"neel_temperature_K": 14, "mean_field_temperature_K": 16, "curie_weiss_temperature_K": -16, "model_keeps_the_order": true, "magnon_bandwidth_meV": 4.4, "fastest_magnon_speed_km_per_s": 2.8, "slowest_magnon_speed_km_per_s": 2.3, "mean_spins_with_what_they_induce_μB": {"Ni": 2.0}, "chief_couplings": [{"pair": "Ni–Ni", "distance_Å": 5.32, "neighbours": 2, "spins": "opposed", "J_meV": -0.07}, {"pair": "Ni–Ni", "distance_Å": 5.49, "neighbours": 4, "spins": "opposed", "J_meV": -0.23}, {"pair": "Ni–Ni", "distance_Å": 5.49, "neighbours": 4, "spins": "parallel", "J_meV": -0.03}, {"pair": "Ni–Ni", "distance_Å": 5.53, "neighbours": 2, "spins": "parallel", "J_meV": 0.06}, {"pair": "Ni–Ni", "distance_Å": 7.67, "neighbours": 4, "spins": "opposed", "J_meV": -0.6}, {"pair": "Ni–Ni", "distance_Å": 7.87, "neighbours": 2, "spins": "opposed", "J_meV": -0.38}]}, "ground_state": {"method": "r²SCAN+U", "program": "dft", "energy_above_hull_meV_per_atom": 64, "magnetic_order": "antiferromagnetic"}, "notes_on_the_results": {"notes": ["They are fitted to E = −Σ J e·e over pairs of unit vectors, so a positive J favours parallel spins. There are 7 couplings, out to 9.3 Å, which take in those of longer bonds. Of the couplings, 1 is too small to tell from none, and taken as none. The fit has no separate term for one bond within that reach, at 9.32 Å, so its coupling is either missing or taken in by others. The fit misses the energies by 0.04 meV per spin, where those energies span 4.2 meV per spin. So large a misfit could hide weak couplings that matter, so the results are rough.", "All of one atom's couplings add up to: Ni +4.22 meV. In such a sum each counts as positive where it favours this order. In the model, parallel spins lie 4.2 meV per spin above this order, with the structure held.", "In the model this order is stable against every small turn, so no spiral, canting or other order lies lower.", "The remaining notes are on the crystal's structure and ground state.", "The crystal's relaxation began in space group C2 with 10 atoms in the primitive cell, and ended within 0.03 Å of the higher symmetry of space group C2/m."]}, "run_times": {"this_property": ["r²SCAN+U single point, 28 runs (spin-polarised): from 15 s (20 atoms, 81 k-points) to 98 s (40 atoms, 48 k-points) on 16 vCPUs, summing to 19 min.", "UppASD, classical Heisenberg Monte Carlo temperature scan with the model's ground state and spin waves (2 spins and 18 couplings per cell, supercells of some thousands of spins): 14 s on 16 vCPUs (Intel Xeon).", "Together these used 5.1 vCPU-hours."]}}